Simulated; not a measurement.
{"formula": "Cu2Br13", "space_group": "P-1", "property": "refractive index and optical absorption", "method": {"name": "r²SCAN+rVV10 by independent particles, moved to HSE06's gap, without excitons, local fields, phonons or spin–orbit coupling", "program": "dft", "known_error": "Our tests don't cover a spectrum that fails its checks."}, "notes": ["HSE06 can hold up moments and open a false gap in a compound of more than divalent copper that is really a metal.", "The remaining notes are on the crystal's structure and ground state.", "r²SCAN+rVV10 can choose the wrong magnetic order, or give one to a crystal that really has none."], "caution": "Some of these results are doubtful; see the notes after them.", "values": {"refractive_index_at_589_nm": null, "onset_of_direct_absorption_at_1_per_μm_eV": null}, "structure": {"cell": {"a": 8.097, "b": 7.576, "c": 7.872, "alpha": 100.2, "beta": 94.54, "gamma": 103.5}, "sites": [["Cu", "2i", 0.3237, 0.951, 0.3566], ["Br", "1a", 0, 0, 0], ["Br", "2i", 0.113, 0.113, 0.3229], ["Br", "2i", 0.1109, 0.4567, 0.7198], ["Br", "2i", 0.1933, 0.6256, 0.2483], ["Br", "2i", 0.4465, 0.5656, 0.6921], ["Br", "2i", 0.3877, 0.0375, 0.6853], ["Br", "2i", 0.5349, 0.7501, -0.0147]], "relaxed_in": "r²SCAN+rVV10", "starting_structure": "a calculated one from the Alexandria database"}, "ground_state": {"method": "r²SCAN+rVV10", "program": "dft", "energy_above_hull_meV_per_atom": 71, "magnetic_order": "antiferromagnetic", "kind_of_order_is_decided_in_this_method": false}, "notes_on_the_results": {"notes": ["The unshifted direct gap is under 0.15 eV. The dipoles grow as one over that gap, and a shift doesn't shrink them, so the absorption near the edge can be far too high. So none of the figures in these notes is given as a value.", "Optical spectrum by independent particles, in the DFT code with r²SCAN+rVV10, without excitons, local fields, phonons or spin–orbit coupling. Every transition is moved up by 0.35 eV, which makes the least direct gap 0.50 eV, as in HSE06. The band gap in HSE06 is 0.47 eV, and without phonons nothing is absorbed between the two.", "The transition across r²SCAN+rVV10's least direct gap is weak: its Kane energy 2|p|²/m is 0.05 eV, as a mean over polarisations. The first one at that point whose mean Kane energy is 1 eV or more lies 2.77 eV higher. But absorption is strong just above that gap, from transitions at other k-points, so this one doesn't describe the edge, which is given no Kane energy.", "Averaged over polarisations, absorption reaches 1 per μm (10⁴ cm⁻¹) at 0.50 eV, which is 0.02 eV above the band gap of 0.47 eV, and 10 per μm at 0.51 eV. At 589 nm (2.10 eV) it is 27 per μm.", "Some polarisation reaches 1 per μm at 0.50 eV, and at 0.91 eV all of them do, a spread of 0.42 eV. The first polarisation lies at 46° from a and the last at 27° from a, 71° apart. In between, the strongest absorption falls back to 0.00 per μm, at 0.80 eV.", "Up to 7 eV, the mean ε₂, smoothed by 0.1 eV, has peaks of 1.1 at 1.2 eV and 7.5 at 2.2 eV.", "With the ions held, the mean permittivity is 9.73 in the static limit, for a long-wave index of 3.12 and a birefringence of 1.962. At 589 nm the mean refractive index is 3.23 (1.85 at 15° from b, 3.30 at 24° from a and 4.31 at 33° from c), with a birefringence of 2.461. That photon's energy lies above the direct gap, so the index there is the real part of a complex one, and can change fast with the wavelength. The mean index doesn't rise from 656 nm to 486, where it is 3.46 and 2.71, so it has no Abbe number.", "Sunlight (AM1.5G) offers 66.8 mA/cm² above the band gap of 0.47 eV, of which a film 500 nm thick on a mirror, with no reflection at its front, absorbs 56.0. With only the radiative loss of a perfect absorber with that gap, the film's efficiency would be 11.1%.", "The shift exceeds the gap that it corrects, so the strength of the absorption near the edge is uncertain. In a magnet one shift for all transitions is crude, and those within an ion's own shell, which colour many such crystals, are missing. Local fields would lower the index and the absorption most for light polarised perpendicular to its layers.", "The remaining notes are on the crystal's structure and ground state.", "The crystal's relaxation moved far from the starting structure.", "The magnetic order is undecided, since the lowest states are too close to rank with confidence.", "In r²SCAN+rVV10, a gap as narrow as this crystal's is often half the real one, or less."]}, "run_times": {"this_property": ["HSE06 single point with band energies, 2 runs (30 atoms, 9 k-points, spin-polarised): 96 s (bands at 7 k-points) and 2.0 min (bands at 9 k-points) on 32 vCPUs (Intel Xeon).", "PBEsol+U single point (30 atoms, 4 k-points, spin-polarised): 22 s on 4 vCPUs (Intel Xeon).", "HSE06 single point (30 atoms, 9 k-points, spin-polarised): 23 s on 32 vCPUs (AMD EPYC).", "r²SCAN+rVV10 single point with independent-particle optics (30 atoms, 120 k-points, 60-point k-mesh for the optics, 289 bands, k·p interpolation between the k-points, spin-polarised): 7.3 min on 16 vCPUs (Intel Xeon).", "r²SCAN+rVV10 single point with independent-particle optics (30 atoms, 120 k-points, 1 k-point for the optics, 39 empty bands, spin-polarised): 2.4 min on 16 vCPUs (AMD EPYC).", "Together these used 4.7 vCPU-hours."]}}